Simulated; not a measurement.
{"molecule": "LuH", "what": "The cross section and rate for the ionisation of lutetium monohydride by electrons, with its polarisability, in the gas", "formula": "HLu", "about": "Each species is calculated as one molecule in vacuum, in its lowest form found. Molecules are chosen to fill series, and some have never been made.", "series": ["The ions of MH, in the gas", "The ions of LuX, in the gas", "The ions of LuHₙ, in the gas"], "method": {"structure": "The lowest form found of the neutral, a singlet, from starts that the learned potential OrbMol-v2 proposed. It was relaxed in ωB97X-D3(BJ), in PySCF.", "cross_section": "The binary-encounter-Bethe (BEB) model of Kim and Rudd (Phys. Rev. A 50, 3954), a formula with no fitted constant, on the binding and kinetic energies of Hartree–Fock orbitals from PySCF 2.15.1. Those are in def2-TZVP. The level with the largest share (99%) of the orbital that ωB97X-D3(BJ)'s ion lacks is moved to ωB97M-V's vertical ionisation energy, as is any that lies above that, and the others keep Hartree–Fock's energies, which are often too deep. The rates depend strongly on those levels, so they're rougher than the peak. It's the total over all the ions that a collision gives, but leaves out excitation followed by autoionisation. Orbitals of like energies are listed together. Atoms beyond Ne have that basis uncontracted, and SBKJC core potentials, after Huo and Kim (Chem. Phys. Lett. 319, 576). Ionisation from those cores is left out. Lu has def2's core potential.", "on_G₀W₀'s_levels": "The same sum, on ωB97X-D3(BJ)'s orbitals in that basis, with their binding energies from PySCF's G₀W₀ (density-fitted, by analytic continuation), and with no level moved. Each estimates a band of the photoelectron spectrum, without spin–orbit coupling, though beyond about 20 eV a real band often breaks up into satellites. Levels that DFT puts deeper than 40 eV only keep DFT's energies, and are marked so. A level's make-up is Löwdin's, in the free atoms' orbitals.", "dipole_and_polarisability": "ωB97M-V without its VV10 term, in PySCF, with all electrons in x2c-TZVPPall and diffuse functions. The polarisability is the electronic part alone, from the dipole in small static fields."}, "checks_against_measurements": ["On 1 measured peak cross section of a transition metal's compound, BEB on Hartree–Fock's levels is off by 0.30 Å² (2.0%), but that is too few to judge. BEB on G₀W₀'s levels is off by 9.7%.", "The rates, and the cross sections away from the peak, aren't checked.", "On 23 measured first photoelectron bands of transition metals' compounds (mostly closed shells), G₀W₀ is off by a mean of 0.25 eV (2.6%) and at most 0.7 eV, which passes the limit of 5% that was set beforehand. Their deeper levels aren't checked.", "On 16 measured polarisabilities (of hydrides, halides, three metallocenes and OsO4), ωB97M-V is off by a mean of 0.31 Å³ (3.6%), which passes the limit of 6% that was set beforehand, as do its trends. It had no case like this one, so this counts as unchecked."], "vertical_ionisation_energy_eV": {"ωB97M-V": 6.81, "PBE0-D3(BJ)": 6.62, "r²SCAN-D4": 6.53, "B2GP-PLYP-D3(BJ)": 6.62, "CCSD(T)": 6.73}, "Hartree–Fock_orbitals_[binding_eV,kinetic_eV,electrons]": [[6.1, 19.3, 2, "moved to the ionisation energy"], [10.7, 22.1, 2], [25.1, 852.4, 14], [39.7, 100.4, 6], [75.5, 104.3, 2], [181.9, 688.7, 10], [369.4, 289.8, 6], [554.7, 230.6, 2]], "BEB_cross_section_Å²": {"8 eV": 0.544, "10 eV": 1.41, "12 eV": 2.28, "15 eV": 3.43, "20 eV": 4.66, "30 eV": 5.73, "50 eV": 6.15, "70 eV": 5.99, "100 eV": 5.54, "200 eV": 4.31, "500 eV": 2.74, "1000 eV": 1.82}, "its_peak": {"eV": 50, "Å²": 6.15}, "BEB_rate_coefficient_for_Maxwellian_electrons_m³_per_s": {"kT = 2 eV": {"value": 1.5e-15, "with_the_methods'_highest_and_lowest_ionisation_energies": [1.5e-15, 1.8e-15]}, "kT = 3 eV": {"value": 6.3e-15, "with_the_methods'_highest_and_lowest_ionisation_energies": [6.3e-15, 7.3e-15]}, "kT = 5 eV": {"value": 2.3e-14, "with_the_methods'_highest_and_lowest_ionisation_energies": [2.3e-14, 2.6e-14]}, "kT = 10 eV": {"value": 7.2e-14, "with_the_methods'_highest_and_lowest_ionisation_energies": [7.2e-14, 7.8e-14]}}, "on_G₀W₀'s_levels": {"G₀W₀_levels_[binding_eV,kinetic_eV,electrons,make-up]": [[6.6, 25.2, 2, "67% Lu 6s"], [10.2, 24.7, 2, "59% H 1s, 25% Lu 6s"], [17.1, 853.5, 10, "100% Lu 4f"], [17.4, 853.8, 4, "100% Lu 4f"], [37.1, 102.7, 6, "100% Lu 5p"], [68.1, 107.9, 2, "100% Lu 5s", "DFT's"], [157.7, 696.5, 10, "100% Lu 4d", "DFT's"], [334.5, 287.2, 6, "100% Lu 4p", "DFT's"], [514.3, 231.0, 2, "100% Lu 4s", "DFT's"]], "BEB_cross_section_Å²": {"8 eV": 0.571, "10 eV": 1.36, "12 eV": 2.25, "15 eV": 3.35, "20 eV": 4.59, "30 eV": 5.82, "50 eV": 6.43, "70 eV": 6.37, "100 eV": 6.01, "200 eV": 4.84, "500 eV": 3.21, "1000 eV": 2.2}, "its_peak": {"eV": 56, "Å²": 6.45}, "BEB_rate_coefficient_for_Maxwellian_electrons_m³_per_s": {"kT = 2 eV": 1.5e-15, "kT = 3 eV": 6.3e-15, "kT = 5 eV": 2.3e-14, "kT = 10 eV": 7.3e-14}, "agreement": "Its first level, at 6.63 eV, is 2% below ωB97M-V's vertical ionisation energy without its spin–orbit shift. Its peak is 5% above that on Hartree–Fock's levels, and its rate at kT = 3 eV is 1% below theirs."}, "in_ωB97M-V": {"dipole_moment_D": 1.83, "mean_polarisability_Å³": 14.8}, "atoms_in_ωB97X-D3(BJ)_Å": "Lu 0.000 0.000 0.000; H -1.578 0.367 1.017", "run_times": ["ωB97X-D3(BJ) relaxations of a neutral species, with its vibrations, and its single points in four functionals and with spin–orbit coupling, and its ions at that structure, its Hartree–Fock orbitals and its dipole in small fields, in PySCF (2 atoms): 173 s on 4 vCPUs (AMD EPYC).", "ωB97X-D3(BJ) single points of a neutral and its cation, with the neutral's Hartree–Fock orbitals and G0W0 levels, in PySCF (2 atoms): 31 s on 4 vCPUs (AMD EPYC)."]}